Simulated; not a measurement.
{"formula": "CsErZnSe3", "space_group": "Cmcm", "property": "the gap and the moments in HISS, a hybrid with two range separations", "method": {"name": "a middle-range hybrid, starting from the crystal as relaxed in r²SCAN+rVV10", "program": "dft", "run_in": "HISS", "in_general": "HISS has exact exchange only at middle range (Lucero et al., 2012). Spin–orbit coupling and zero-point motion are left out. Allowing for those, in our tests it usually beat HSE06 in main-group semiconductors above 1.5 eV (tetrahedral ones mostly within 0.3), copper and silver halides, and wide-gap ionic crystals, though there it stays too narrow. Narrower gaps were too wide, and transition-metal oxides' by up to 3 eV. The DFT code gives the levels and the moments, and our own scripts find the band edges among them.", "caveats": ["The 4f electrons of Er are held in the core, so these bands lack their levels, some of which may really lie inside a gap.", "The authors of HISS fitted its three parameters partly to the band gaps of a small set of solids, and this crystal may have been among them.", "Our PAW files hold the 4f electrons of Er in the core, as those of a trivalent ion, so its 4f moments and levels are left out unless a method treats that shell by name."]}, "notes": ["The DFT code calculated the crystal as relaxed in r²SCAN+rVV10, with no atom moved, in HISS, which has exact exchange only at middle range, on PBE: at most 36%, where two electrons are 0.8 Å apart, and none where they meet or are far apart.", "The 4f electrons of Er are held in the core, so these bands lack their levels, some of which may really lie inside a gap."], "values": {"band_gap_by_HISS_in_eV": 3.41, "excess_of_the_least_direct_gap_over_the_band_gap_by_HISS_in_eV": 0.1}, "structure": {"cell": {"a": 4.092, "b": 15.799, "c": 10.8}, "sites": [["Cs", "4c", 0, 0.2587, 0.25], ["Er", "4a", 0, 0, 0], ["Zn", "4c", 0, 0.5407, 0.25], ["Se", "4c", 0, 0.946, 0.25], ["Se", "8f", 0, 0.3817, 0.5564]], "relaxed_in": "r²SCAN+rVV10", "starting_structure": "a measured one from the Crystallography Open Database"}, "notes_on_the_results": {"notes": ["Band gap (HISS): 3.41 eV, indirect, from Γ to the zone-boundary point k = (0, 1, 0). The least direct gap is 3.51 eV, at the zone-boundary point k = (0, 1, 0). r²SCAN+rVV10's own gap is 2.57 eV, and its least direct gap is 2.63 eV. Here k is in the reciprocal axes of the conventional cell."]}, "run_times": {"this_calculation": ["HISS single point with band energies (12 atoms, 48 k-points, bands at 1 k-point): 2.2 min on 16 vCPUs (AMD EPYC)."]}}